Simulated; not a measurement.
{"formula": "Mn3IrGe", "space_group": "P2_13", "property": "a calculation that gave no result", "of": {"calculation": "magnetocrystalline anisotropy", "settings": {"functional": "r2SCAN", "self-consistent": false}}, "method": {"name": "magnetocrystalline anisotropy, for the crystal as relaxed in r²SCAN", "program": "dft"}, "notes": ["The remaining notes are on the crystal's structure and ground state.", "A non-collinear magnetic order, of which none was calculated, may be lower.", "r²SCAN can give a metal moments that are too large, or that the real one lacks, and can choose the wrong order.", "r²SCAN's large moments on Mn made several metals' volumes over 5% too large in our tests."], "caution": "The crystal's structure or ground state is in some doubt; see the notes after the results.", "structure": {"cell": {"a": 6.638}, "sites": [["Mn", "12b", 0.0472, 0.1314, 0.7937], ["Ir", "4a", 0.5642, 0.5642, 0.5642], ["Ge", "4a", 0.1891, 0.1891, 0.1891]], "relaxed_in": "r²SCAN", "starting_structure": "a calculated one from the Materials Project"}, "ground_state": {"method": "r²SCAN", "program": "dft", "energy_above_hull_meV_per_atom": 0, "magnetic_order": "ferrimagnetic", "kind_of_order_is_decided_in_this_method": false}, "notes_on_the_results": {"notes": ["The anisotropy is not settled, since the spins' response to spin–orbit coupling comes out unstable. An unstable response may be the method's fault, or the calculated collinear order may be no minimum.", "The remaining notes are on the crystal's structure and ground state.", "The magnetic order is undecided, since the lowest states are too close to rank with confidence.", "In its magnetic order, a distortion strains the crystal by up to 1.6% and shifts atoms by up to 0.07 Å, which is averaged out in the structure that is given."]}, "run_times": {"this_calculation": ["r²SCAN single point with force-theorem magnetic anisotropy, stopped by an error, 3 runs (20 atoms, 128 k-points, spin-polarised): 3.2 to 7.5 min each on 16 vCPUs (AMD EPYC), summing to 15 min."]}}